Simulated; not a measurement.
{"formula": "PbSc2S4", "space_group": "Pnma", "property": "orbital make-up of the electronic states", "method": {"name": "r²SCAN, with Löwdin's projections of the states", "program": "our DFT code", "known_error": "In our tests on 61 crystals, our DFT code and VASP agreed within 0.05 eV on a centre and 1 point on a share nine times in ten, but another choice of orbitals often changes a share by 10 to 60% of itself, and typically moves a centre by 0.1 eV, or by 0.3 for an early metal's d and 0.7 for a metal's p."}, "notes": ["Our DFT code projects the states on free atoms' orbitals, made orthogonal by Löwdin's method, and our own script averages over energy, so counts and shares are approximate.", "A shell's centre is the mean energy of the middle 80% of its filled states, over all its element's atoms, and its marks are the means around their 10% and 90% points. Its count includes its share of the bonds, so a formally empty shell has one too.", "Energies are from the valence-band top, and states are counted down to −17 eV. A shell may have gaps between its marks, so its centre is a mean and needn't be a level. Weight in a distant band can pull a mark far out, and the centre too.", "The shares of the highest filled and the lowest empty state are means over any states that are degenerate with them. Those within 0.3 eV can differ, since a flatter band nearby can outweigh that state.", "The rest of the states lies in shells that aren't named, such as most elements' outer s, or in no orbital, as between the atoms. Most metals' empty p shells aren't projected on, so their neighbours' counts and shares take in part of that weight.", "The d shell of Sc is wide enough to take in part of the neighbours' states, so its weight in the filled states can be too high.", "These states are calculated without spin–orbit coupling, which would split Pb 6p.", "The remaining notes are on the crystal's structure and ground state.", "Without spin–orbit coupling, the gap in r²SCAN of a compound of Pb, Bi or Po can be far wider than the real one, as it is in PbTe and Bi₂Te₃.", "With spin–orbit coupling a gap in r²SCAN is usually too narrow, so it needn't be nearer the real one than the gap without."], "structure": {"cell": {"a": 11.753, "b": 3.768, "c": 13.714}, "sites": [["Pb", "4c", 0.2431, 0.25, 0.1705], ["Sc", "4c", 0.0572, 0.25, 0.3885], ["Sc", "4c", 0.083, 0.25, 0.9038], ["S", "4c", 0.0874, 0.25, 0.5725], ["S", "4c", 0.2975, 0.25, 0.8422], ["S", "4c", 0.3789, 0.25, 0.5294], ["S", "4c", 0.4664, 0.25, 0.2841]], "relaxed_in": "r²SCAN", "starting_structure": "a measured one from the Crystallography Open Database"}, "values": {"filled_shells": {"Pb 6s": {"electrons_per_atom": 2.0, "centre_eV": -6.74, "lower_mark_eV": -8.8, "upper_mark_eV": -1.3}, "Pb 6p": {"electrons_per_atom": 1.4, "centre_eV": null, "lower_mark_eV": null, "upper_mark_eV": -1.6}, "Sc 3d": {"electrons_per_atom": 1.6, "centre_eV": null, "lower_mark_eV": null, "upper_mark_eV": -1.0}, "S 3p": {"electrons_per_atom": 4.8, "centre_eV": -2.08, "lower_mark_eV": -3.7, "upper_mark_eV": -0.7}}, "shares_within_0.3_eV_of_the_valence_band_top_percent": {"S 3p": 85, "Pb 6s": 7, "Sc 3d": 5, "Pb 6p": 1, "the rest": 2}, "shares_within_0.3_eV_of_the_conduction_band_bottom_percent": {"Sc 3d": 66, "Pb 6p": 18, "S 3p": 8, "the rest": 8}, "shares_of_the_highest_filled_state_percent": {"S 3p": 76, "Pb 6s": 16, "Sc 3d": 6, "the rest": 2}, "shares_of_the_lowest_empty_state_percent": {"Sc 3d": 61, "Pb 6p": 25, "S 3p": 7, "the rest": 7}}, "ground_state": {"method": "r²SCAN", "program": "our DFT code", "energy_above_hull_meV_per_atom": 0, "magnetic_order": "none"}, "notes_on_the_results": {"notes": ["Part of Pb 6p lies far down, among the s bands, which pull its lower mark down to −12.1 eV, and can pull its centre too, which comes out at −4.40 eV, so neither is given as a value.", "Part of Sc 3d lies far down, among the s bands, which pull its lower mark down to −9.3 eV, and can pull its centre too, which comes out at −2.67 eV, so neither is given as a value."]}, "run_times": {"this_property": ["Our DFT code, r²SCAN single point with density of states (28 atoms, 63 k-points, 300-point k-mesh for the density of states): 60 s on 16 vCPUs (AMD EPYC)."]}}